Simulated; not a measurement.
{"formula": "C8H12FN7O3", "space_group": "P-1", "property": "refractive index and optical absorption", "method": {"name": "r²SCAN+rVV10 by independent particles, moved to HSE06's gap, without excitons, local fields, phonons or spin–orbit coupling", "program": "dft", "known_error": "In our tests on three crystals of molecules or rare-gas atoms the refractive index was 6 to 9% too high, partly because their relaxed cells are denser than the measured ones."}, "notes": ["Local fields, which are strong in a molecule or a molecular ion, would lower the index most along its bonds, and can halve the birefringence, though they hardly changed a carbonate's.", "The onsets rest on HSE06's gap, which is too narrow in such crystals, and leave out excitons, which lower a real edge and so take back much of that error, or reverse it. In our two tests, that gap lay 0.3 and 0.4 eV above the measured edge of absorption.", "Coordinates of k are in the reciprocal axes of the conventional cell.", "The remaining notes are on the crystal's structure and ground state.", "In a crystal of molecules, the gap in r²SCAN+rVV10 was typically 35 to 45% narrower than by G₀W₀ in our tests."], "structure": {"cell": {"a": 8.216, "b": 9.204, "c": 9.194, "alpha": 62.15, "beta": 63.11, "gamma": 66.77}, "sites": [["C", "2i", -0.008, 0.1415, 0.1446], ["C", "2i", 0.0283, 0.8686, 0.3368], ["C", "2i", 0.11, 0.1778, 0.1886], ["C", "2i", 0.1982, 0.0479, 0.3062], ["C", "2i", 0.2857, 0.4682, 0.6917], ["C", "2i", 0.445, 0.5089, 0.2295], ["C", "2i", 0.4626, 0.6336, 0.658], ["C", "2i", 0.4853, 0.6605, 0.1649], ["H", "2i", 0.0267, 0.6474, 0.0717], ["H", "2i", 0.0502, 0.6247, 0.5085], ["H", "2i", 0.0889, 0.3112, 0.6209], ["H", "2i", 0.138, 0.3017, 0.1312], ["H", "2i", 0.1519, 0.7856, 0.0147], ["H", "2i", 0.2137, 0.7953, 0.4682], ["H", "2i", 0.2331, 0.0222, 0.8332], ["H", "2i", 0.3512, 0.2134, 0.8365], ["H", "2i", 0.4019, 0.1991, 0.3816], ["H", "2i", 0.419, 0.775, 0.0799], ["H", "2i", 0.4307, 0.8818, 0.5118], ["H", "2i", 0.4512, 0.9771, 0.7921], ["O", "2i", 0.1547, 0.4521, 0.6696], ["O", "2i", 0.3167, 0.0564, 0.3529], ["O", "2i", 0.3306, 0.0102, 0.8759], ["N", "2i", 0.007, 0.284, 0.5853], ["N", "2i", 0.0517, 0.0107, 0.7798], ["N", "2i", 0.0907, 0.7408, 0.9754], ["N", "2i", 0.1521, 0.8937, 0.3778], ["N", "2i", 0.3324, 0.6173, 0.6206], ["N", "2i", 0.3819, 0.3287, 0.7935], ["N", "2i", 0.504, 0.7824, 0.5889], ["F", "2i", 0.3175, 0.4876, 0.1917]], "relaxed_in": "r²SCAN+rVV10", "starting_structure": "a measured one from the Crystallography Open Database"}, "values": {"refractive_index_at_long_wavelengths": 1.76, "electronic_permittivity": 3.1, "refractive_index_at_589_nm": 1.81, "refractive_index_at_589_nm_by_polarisation": {"at 48° from c": 1.48, "at 51° from c": 1.92, "at 28° from b": 1.98}, "birefringence_at_long_wavelengths": 0.447, "birefringence_at_589_nm": 0.498, "abbe_number": 23, "onset_of_direct_absorption_at_1_per_μm_eV": 4.14, "onset_above_band_gap_eV": 0.05, "onset_of_direct_absorption_at_10_per_μm_eV": 4.67, "direct_absorption_at_589_nm_per_μm": 0, "efficiency_of_an_ideal_solar_cell_0.5_μm_thick_by_direct_absorption_percent": 0.0}, "ground_state": {"method": "r²SCAN+rVV10", "program": "dft", "energy_above_hull_meV_per_atom": 121, "magnetic_order": "none"}, "notes_on_the_results": {"notes": ["Every transition is moved up by 0.85 eV, which makes the least direct gap 4.14 eV, as in HSE06. The band gap in HSE06 is 4.08 eV, and without phonons nothing is absorbed between the two.", "The transition across r²SCAN+rVV10's least direct gap, at a point near k = (0.52, 0.22, 0.26), is weak: its Kane energy 2|p|²/m is 0.01 eV, as a mean over polarisations. The first transition at that point whose mean Kane energy is 1 eV or more lies 0.67 eV higher.", "The polarisations' onsets lie close together: their spread, from where one reaches 1 per μm to where all do, is 0.07 eV.", "Up to 11 eV, the mean ε₂, smoothed by 0.1 eV, has 5 peaks, of which the lowest in energy and the most prominent are 0.46 at 4.3 eV, 4.0 at 4.9 eV, 3.2 at 6.0 eV and 2.7 at 6.9 eV.", "The remaining notes are on the crystal's structure and ground state.", "Its volume ends 7% smaller than in the measured structure from which it began. The calculation leaves out thermal and zero-point expansion."]}, "run_times": {"this_property": ["HSE06 single point with band energies (62 atoms, 12 k-points, bands at 8 k-points): 19 s on 16 vCPUs (AMD EPYC).", "r²SCAN+rVV10 single point with independent-particle optics (62 atoms, 36 k-points, 242 bands, k·p interpolation between the k-points): 26 s on 16 vCPUs (AMD EPYC).", "r²SCAN+rVV10 single point with independent-particle optics (62 atoms, 36 k-points, 1 k-point for the optics, 84 empty bands): 40 s on 16 vCPUs (Intel Xeon).", "Together these used 23 vCPU-minutes."]}}